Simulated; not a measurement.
{"material": "HfO2 with Sr on 6.25% of the cation sites and compensating vacancies on 3.12% of the O sites, as a (001) film at -2% biaxial strain", "series": ["HfO2 with n Sr on cation sites and n anion vacancies, in a cell of 32 formula units, as a (001) film at -2% strain: the number n changes", "Fluorite oxides with 2 Sr on cation sites and 2 anion vacancies, in a cell of 32 formula units, as a (001) film at -2% strain: the host changes", "HfO2 with 2 Sr on cation sites and 2 anion vacancies, in a cell of 32 formula units, as a (001) film: the strain changes", "HfO2 with 2 X on cation sites and 2 anion vacancies, in a cell of 32 formula units, as a (001) film at -2% strain: the element X changes"], "method": "Plane-wave PAW DFT in our DFT code, with static nuclei, in a neutral periodic cell of 32 formula units, Hf30Sr2O62. Structures were searched with the learned potential PET-MAD, which also proposed the steps, and relaxed on r²SCAN+rVV10's forces at the k-point (¼, ¼, ¼). Values in r²SCAN, PBEsol and LDA are each relaxed again in that functional, on its own lattice, and HSE06's are single points on the r²SCAN+rVV10 structures. Energies, gaps and charges are taken on four k-points that include Γ, after a search for lower electronic states, which also tries spin in the main method, and in the others if the gap is narrow. A gap is between the last filled and the first empty level there, a defect's included. The smooth cutoff is centred at 570 eV, or 510 eV in HSE06. The film is a bulk cell with no surfaces, whose plane is held at this strain from the same composition's stress-free polar phase (positive is tensile). It can stretch and shear out of that plane. The polar phase's long axis is a, its polar and spacer layers alternate along b, and its polar axis is c. Space groups are those of the pure oxides. Each phase was tested for a plateau by relaxing its atoms further, towards 0.001 eV/Å, and then its cell if they moved, and any fall of over 0.5 meV per formula unit was kept. The cations are in one fixed quasi-random arrangement. Coordinations are Hoppe's effective ones, with their weighted bond lengths. PET-MAD tried each compensating vacancy or guest anion on each site in turn, separately in each stress-free phase. With several such vacancies that reaches only a few of their arrangements, so a phase's lowest one may lie several to tens of meV per formula unit under the one that is given. The search for the tetragonal phase leans against forms in which Hf and Zr lose their eighth bond, and of two searches for a sevenfold phase, one that keeps it whole is preferred to one that half collapses. Each rival phase is clamped to the same plane, in the lowest of the orientations that fit it best. The polar phase has the film's named orientation, and is listed again in its own lowest one, which is the fair match for its rivals. Lattices are in the first one's axes. The orientations that are tried follow the pure phase's shape and symmetry, so with dopants or vacancies an untried one can lie lower. The other methods keep the main one's orientations, which needn't be their lowest, as the functionals differ in how far they favour a denser one. A phase that wasn't found may last in an orientation that fits less well. Two cells' levels are lined up by the mean electrostatic potential at their O atoms. There is no vibrational, surface or interface energy.", "known_errors": ["The checks against measurements give mean differences, for r²SCAN+rVV10 unless another method is named. Our marks were set beforehand. A value's is in brackets, and changes between compositions or stresses have to be within 50% of their size, with 80% going the right way.", "The polar phase's lattice constants, against measured ones of HfO2 with Ce, Y or Zr and of ZrO2: 0.6% off on 16 values (mark 1%). This met our marks.", "The HSE06 gap, against a film of Hf0.5Zr0.5O2: 6% too high on 1 value (mark 10%). This met our marks.", "The tetragonal phase's energy over the monoclinic's at 0 K, against the heats of that change in hot HfO2 and ZrO2: 28% too high on 2 values (mark 30%); the change is 98% off. This missed our marks.", "Whether the dopants with which one lab found a high remanent polarisation (Y, La, Sr, Ba, Nd, Sm and Er) favour polar over monoclinic HfO2, at 6.25%, more than those with a low one (Al, Ga, In, Mg, Co and Ni): 42 of 42 pairs go the right way. This met our marks. The order within either group wasn't tested.", "Which way HfO2's phases move with more Y, Sr, Ba, Mg or Ce, against experiment: 5 of 6 go the right way. This met our marks. The wrong one is Mg's.", "Other dopants weren't checked, nor the effects of vacancies or strain.", "VASP's r²SCAN+rVV10 differs by 6% on 23 energies (of 36 meV per formula unit on average).", "In undoped crystals, on 33 energies (of 47 meV per formula unit on average), the differences from the RPA are 6% for r²SCAN+rVV10, 33% for r²SCAN, 13% for PBEsol, 35% for LDA and 50% for HSE06.", "A doped cell's stress-free phases are searched twice, the second time harder. So a lower form may remain.", "Another quasi-random arrangement of the dopants changed 84 energies between phases by 24% on average, and 28 meV per formula unit at most."], "energy_over_the_polar_phase_meV_per_formula_unit": {"monoclinic (P2₁/c)": {"r²SCAN+rVV10": 10.5, "r²SCAN": -5.6, "PBEsol": -6.0, "LDA": 7.0, "HSE06": -12.4, "methods_agree_on_the_sign": "no"}, "antipolar orthorhombic (Pbca)": {"r²SCAN+rVV10": -58.2, "r²SCAN": -56.2, "PBEsol": -55.2, "LDA": -57.4, "HSE06": -62.9, "methods_agree_on_the_sign": "yes"}, "best-oriented polar": {"r²SCAN+rVV10": -24.0, "r²SCAN": -23.2, "PBEsol": -23.0, "LDA": -24.1, "HSE06": -33.2, "methods_agree_on_the_sign": "yes"}}, "lowest_of_these": {"r²SCAN+rVV10": "antipolar", "r²SCAN": "antipolar", "PBEsol": "antipolar", "LDA": "antipolar", "HSE06": "antipolar"}, "changes": {"from": "HfO2 with Sr on 6.25% of the cation sites and compensating vacancies on 3.12% of the O sites, as a (001) film at 0% biaxial strain", "the monoclinic (P2₁/c) phase's energy over that of the polar phase in the film's named orientation, in meV per formula unit": {"r²SCAN+rVV10": 4.2, "r²SCAN": 3.5, "PBEsol": 5.5, "LDA": 7.1, "HSE06": 3.9, "methods_agree_on_the_sign": "yes"}, "the antipolar orthorhombic (Pbca) phase's energy over that of the polar phase in the film's named orientation, in meV per formula unit": {"r²SCAN+rVV10": -29.6, "r²SCAN": -29.5, "PBEsol": -28.7, "LDA": -29.6, "HSE06": -34.9, "methods_agree_on_the_sign": "yes"}, "the best-oriented polar phase's energy over that of the polar phase in the film's named orientation, in meV per formula unit": {"r²SCAN+rVV10": -24.0, "r²SCAN": -23.2, "PBEsol": -23.0, "LDA": -24.1, "HSE06": -33.2, "methods_agree_on_the_sign": "yes"}, "the polar phase's gap, in eV": {"r²SCAN+rVV10": 0.08, "r²SCAN": 0.07, "PBEsol": 0.05, "LDA": 0.05, "HSE06": 0.08, "methods_agree_on_the_sign": "yes"}, "the polar phase's last filled and first empty levels, in eV": {"HSE06": [0.03, 0.11]}}, "phases": {"polar orthorhombic (Pca2₁)": {"search": "PET-MAD relaxed 17 starts, of which 17 kept this phase, and r²SCAN+rVV10 refined 1.", "r²SCAN+rVV10": {"a_b_c_A": [5.153, 4.921, 5.163], "volume_per_cation_site_A3": 32.73, "by_element": {"Sr": {"coordination": 6.0, "bond_A": 2.43, "bader_charge_e": 1.59}, "Hf": {"coordination": 6.6, "bond_A": 2.11, "bader_charge_e": 2.71}, "O": {"coordination": 3.3, "bond_A": 2.112, "bader_charge_e": -1.36}}, "mean_anion_shifts_from_fluorite_A": {"tetragonal_along_a": 0.334, "polar_along_c": 0.295, "antipolar_along_c": 0.302}, "mean_stress_in_the_plane_GPa": -9.1, "rms_shift_from_the_pure_phase_A": 0.17}, "r²SCAN": {"a_b_c_A": [5.168, 4.935, 5.177]}, "PBEsol": {"a_b_c_A": [5.149, 4.922, 5.163]}, "LDA": {"a_b_c_A": [5.102, 4.881, 5.12]}, "gap_eV": {"r²SCAN+rVV10": 4.16, "r²SCAN": 4.21, "PBEsol": 3.65, "LDA": 3.6, "HSE06": 5.27}, "lowest_sites_found": [{"what": "anion vacancy", "bonded_sites": ["Hf", "Hf", "Sr"], "nearest_dopant_A": 2.0, "nearest_vacancy_A": 6.8}, {"what": "anion vacancy", "bonded_sites": ["Hf", "Hf", "Sr"], "nearest_dopant_A": 2.0, "nearest_vacancy_A": 6.8}]}, "monoclinic (P2₁/c)": {"search": "PET-MAD relaxed 20 starts, of which 20 kept this phase, and r²SCAN+rVV10 refined 4.", "r²SCAN+rVV10": {"a_b_c_A": [5.153, 4.921, 5.374], "angles_deg": [97.0, 90.0, 90.0], "volume_per_cation_site_A3": 33.81, "by_element": {"Sr": {"coordination": 5.7, "bond_A": 2.392, "bader_charge_e": 1.59}, "Hf": {"coordination": 6.4, "bond_A": 2.102, "bader_charge_e": 2.71}, "O": {"coordination": 3.3, "bond_A": 2.107, "bader_charge_e": -1.36}}, "mean_stress_in_the_plane_GPa": -8.8}, "r²SCAN": {"a_b_c_A": [5.168, 4.935, 5.404], "angles_deg": [97.2, 90.0, 90.0]}, "PBEsol": {"a_b_c_A": [5.149, 4.922, 5.384], "angles_deg": [97.3, 90.0, 90.0]}, "LDA": {"a_b_c_A": [5.102, 4.881, 5.329], "angles_deg": [97.3, 90.0, 90.0]}, "gap_eV": {"r²SCAN+rVV10": 4.09, "r²SCAN": 4.11, "PBEsol": 3.57, "LDA": 3.53, "HSE06": 5.2}, "last_filled_and_first_empty_levels'_shifts_from_the_polar_phase_eV": {"HSE06": [0.03, -0.04]}, "lowest_sites_found": [{"what": "anion vacancy", "bonded_sites": ["Hf", "Hf", "Sr"], "nearest_dopant_A": 2.0, "nearest_vacancy_A": 2.8}, {"what": "anion vacancy", "bonded_sites": ["Hf", "Hf", "Sr"], "nearest_dopant_A": 2.0, "nearest_vacancy_A": 2.8}]}, "antipolar orthorhombic (Pbca)": {"search": "PET-MAD relaxed 18 starts, of which 17 kept this phase, and r²SCAN+rVV10 refined 1.", "r²SCAN+rVV10": {"a_b_c_A": [5.153, 4.921, 5.25], "angles_deg": [90.0, 88.2, 90.0], "volume_per_cation_site_A3": 33.26, "by_element": {"Sr": {"coordination": 7.1, "bond_A": 2.511, "bader_charge_e": 1.6}, "Hf": {"coordination": 6.6, "bond_A": 2.118, "bader_charge_e": 2.72}, "O": {"coordination": 3.3, "bond_A": 2.12, "bader_charge_e": -1.37}}, "mean_stress_in_the_plane_GPa": -2.6}, "r²SCAN": {"a_b_c_A": [5.168, 4.935, 5.262], "angles_deg": [90.0, 88.2, 90.0]}, "PBEsol": {"a_b_c_A": [5.149, 4.922, 5.248], "angles_deg": [90.0, 88.1, 90.0]}, "LDA": {"a_b_c_A": [5.102, 4.881, 5.203], "angles_deg": [90.0, 88.1, 90.0]}, "gap_eV": {"r²SCAN+rVV10": 4.68, "r²SCAN": 4.7, "PBEsol": 4.12, "LDA": 4.09, "HSE06": 5.85}, "last_filled_and_first_empty_levels'_shifts_from_the_polar_phase_eV": {"HSE06": [-0.17, 0.41]}, "lowest_sites_found": [{"what": "anion vacancy", "bonded_sites": ["Hf", "Hf", "Hf"], "nearest_dopant_A": 3.7, "nearest_vacancy_A": 5.2}, {"what": "anion vacancy", "bonded_sites": ["Hf", "Hf", "Hf"], "nearest_dopant_A": 3.7, "nearest_vacancy_A": 5.2}]}, "tetragonal (P4₂/nmc)": {"search": "PET-MAD relaxed 26 starts, of which 26 kept this phase, and r²SCAN+rVV10 refined 4.", "not_found": "In r²SCAN+rVV10 it distorted past our own limits for counting it as that phase. It ended 0.42 Å rms from the pure tetragonal phase, with 8 atoms over 0.7 Å from its sites, and 27% of the way to the antipolar phase. That end lies at -12.2 meV per formula unit from the polar phase."}, "best-oriented polar": {"search": "PET-MAD relaxed 17 starts, of which 17 kept this phase, and r²SCAN+rVV10 refined 1.", "r²SCAN+rVV10": {"a_b_c_A": [5.153, 4.921, 5.281], "volume_per_cation_site_A3": 33.48, "by_element": {"Sr": {"coordination": 6.0, "bond_A": 2.447, "bader_charge_e": 1.59}, "Hf": {"coordination": 6.5, "bond_A": 2.121, "bader_charge_e": 2.72}, "O": {"coordination": 3.3, "bond_A": 2.124, "bader_charge_e": -1.37}}, "mean_stress_in_the_plane_GPa": -1.3}, "r²SCAN": {"a_b_c_A": [5.168, 4.935, 5.297]}, "PBEsol": {"a_b_c_A": [5.149, 4.922, 5.278]}, "LDA": {"a_b_c_A": [5.102, 4.881, 5.23]}, "gap_eV": {"r²SCAN+rVV10": 4.13, "r²SCAN": 4.19, "PBEsol": 3.64, "LDA": 3.59, "HSE06": 5.24}, "last_filled_and_first_empty_levels'_shifts_from_the_polar_phase_eV": {"HSE06": [-0.04, -0.07]}}, "non-polar orthorhombic (Pbcn)": {"not_found": "It wasn't found without stress, so it wasn't tried as a film."}}, "r²SCAN+rVV10_structure_of_the_polar_phase": {"cell_A": [[10.305, 0.0, 0.0], [0.0, 9.842, 0.0], [-0.008, 0.005, 10.326]], "fractional_positions": {"Sr": "0.0001 0.9796 0.0044; 0.2526 0.4803 0.2502", "Hf": "0.0192 0.0130 0.4949; 0.9816 0.2461 0.2473; 0.9809 0.2435 0.7498; 0.0150 0.5198 0.0037; 0.0190 0.5115 0.4989; 0.9882 0.7395 0.2574; 0.9882 0.7340 0.7314; 0.2336 0.0202 0.2555; 0.2316 0.0085 0.7464; 0.2562 0.2322 0.9815; 0.2673 0.2396 0.5074; 0.2320 0.5110 0.7484; 0.2679 0.7448 0.9968; 0.2690 0.7430 0.4970; 0.5169 0.0143 0.0031; 0.5202 0.0098 0.5025; 0.5016 0.2348 0.2601; 0.4848 0.2416 0.7523; 0.5076 0.5105 0.9965; 0.5148 0.5155 0.4985; 0.4785 0.7459 0.2499; 0.4824 0.7432 0.7490; 0.7425 0.0121 0.2469; 0.7356 0.0139 0.7479; 0.7678 0.2452 0.9995; 0.7711 0.2436 0.5012; 0.7302 0.5123 0.2542; 0.7317 0.5114 0.7536; 0.7468 0.7358 0.0113; 0.7651 0.7434 0.5027", "O": "0.1415 0.1633 0.1309; 0.1241 0.1634 0.3759; 0.1272 0.1491 0.6228; 0.1224 0.1556 0.8644; 0.0480 0.4182 0.1754; 0.1854 0.4153 0.4696; 0.0592 0.4218 0.6943; 0.1888 0.4210 0.9486; 0.1124 0.6817 0.1103; 0.1212 0.6504 0.3769; 0.1322 0.6506 0.6205; 0.1163 0.6511 0.8672; 0.0627 0.9263 0.2340; 0.1953 0.9263 0.4485; 0.0603 0.9153 0.6878; 0.1958 0.9088 0.9173; 0.3837 0.1373 0.1257; 0.3767 0.1080 0.3747; 0.3844 0.1058 0.6249; 0.3715 0.0985 0.8728; 0.4250 0.3478 0.4185; 0.3137 0.3345 0.6931; 0.4295 0.3387 0.9323; 0.3848 0.6203 0.1161; 0.3790 0.6159 0.3804; 0.3790 0.6026 0.6252; 0.3665 0.6067 0.8710; 0.3200 0.8585 0.1722; 0.4353 0.8480 0.4267; 0.3186 0.8394 0.6784; 0.4468 0.8411 0.9302; 0.6344 0.1470 0.1266; 0.6276 0.1451 0.3782; 0.6319 0.1522 0.6259; 0.6164 0.1474 0.8786; 0.5361 0.4141 0.1810; 0.6764 0.4093 0.4286; 0.5650 0.4157 0.6847; 0.6823 0.4187 0.9340; 0.6244 0.6427 0.1305; 0.6198 0.6525 0.3766; 0.6306 0.6482 0.6270; 0.6147 0.6479 0.8761; 0.5746 0.9114 0.1775; 0.6892 0.9131 0.4287; 0.5684 0.9130 0.6793; 0.7038 0.9170 0.9339; 0.8762 0.1190 0.1296; 0.8731 0.1043 0.3758; 0.8812 0.1046 0.6216; 0.8612 0.1190 0.8668; 0.8011 0.3418 0.1857; 0.9322 0.3440 0.4289; 0.8126 0.3434 0.6774; 0.9268 0.3562 0.9243; 0.8696 0.6038 0.1257; 0.8659 0.6067 0.3740; 0.8782 0.5999 0.6244; 0.8713 0.6464 0.8807; 0.8304 0.8486 0.1641; 0.9379 0.8331 0.4490; 0.8165 0.8396 0.6876"}}, "run_times": ["one phase's search with PET-MAD, and its r²SCAN+rVV10 relaxations in our DFT code, 5 runs (94 atoms): 1,306 to 2,548 s each on 4 vCPUs (AMD EPYC).", "one phase's search with PET-MAD, and its r²SCAN+rVV10 relaxations in our DFT code, 5 runs (94 atoms): 1,791 to 3,249 s each on 8 vCPUs (AMD EPYC).", "tighter r²SCAN+rVV10 relaxations of the phases in our DFT code, 5 runs (94 atoms): 71 to 132 s each on 8 vCPUs (AMD EPYC 9755, Intel Xeon).", "one phase's r²SCAN+rVV10 relaxations in our DFT code as a clamped film, with starts and steps from PET-MAD, 5 runs (94 atoms): 165 to 941 s each on 8 vCPUs (AMD EPYC, AMD EPYC 9755, Intel Xeon).", "r²SCAN+rVV10 single points in our DFT code, with a search for lower electronic states and Bader charges (94 atoms): 2,554 s on 8 vCPUs (AMD EPYC 9755).", "the phases, bands and saddle relaxed again in r²SCAN, in our DFT code, with steps from PET-MAD (94 atoms): 3,935 s on 8 vCPUs (AMD EPYC 9755).", "tighter r²SCAN relaxations of the phases in our DFT code (94 atoms): 357 s on 8 vCPUs (AMD EPYC 9755).", "r²SCAN single points in our DFT code, with a search for lower electronic states (94 atoms): 1,184 s on 8 vCPUs (AMD EPYC 9755).", "the phases, bands and saddle relaxed again in PBEsol, in our DFT code, with steps from PET-MAD (94 atoms): 4,000 s on 8 vCPUs (AMD EPYC 9755).", "tighter PBEsol relaxations of the phases in our DFT code (94 atoms): 176 s on 8 vCPUs (AMD EPYC 9755).", "PBEsol single points in our DFT code, with a search for lower electronic states (94 atoms): 238 s on 8 vCPUs (AMD EPYC 9755).", "the phases, bands and saddle relaxed again in LDA, in our DFT code, with steps from PET-MAD (94 atoms): 3,584 s on 8 vCPUs (AMD EPYC 9755).", "tighter LDA relaxations of the phases in our DFT code (94 atoms): 314 s on 8 vCPUs (AMD EPYC 9755).", "LDA single points in our DFT code, with a search for lower electronic states (94 atoms): 231 s on 8 vCPUs (AMD EPYC 9755).", "HSE06 single points in our DFT code, with a search for lower electronic states, 2 runs (94 atoms): 17 to 84 s each on one H100."]}